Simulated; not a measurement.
{"formula": "GeTe", "space_group": "Pnma", "property": "band gap", "method": {"name": "HSE06, without phonons or spin–orbit coupling, but for the values that name the coupling", "program": "dft", "known_error": "In our tests on 27 semiconductors to which it gave under 1 eV, HSE06 missed the measured gap by 0.2 eV on average."}, "notes": ["HSE06's band edges were sought on its k-mesh, at points where the ground state's bands lie at or near their edges, and where its own levels pointed to a narrower gap. So a place that symmetry doesn't fix is usually taken from those bands, and is only rough.", "The change that spin–orbit coupling makes to the gap is from HSE06 made self-consistent with it.", "In our tests on 16 gaps under 4 eV, HSE06 with the coupling was 0.2 eV narrower than measured on average, and it can be 1 eV narrower in an ionic crystal.", "Coordinates of k are in the reciprocal axes of the conventional cell.", "The remaining notes are on the crystal's structure and ground state.", "A crystal with this formula and space group has been made, but this one began from another, predicted structure, and needn't have the same arrangement of atoms."], "caution": "The crystal's structure or ground state is in some doubt; see the notes after the results.", "values": {"band_gap_eV": 0.58, "gap_type": "indirect, but nearly direct", "valence_top_at": "near k = (0, 0, 0.47)", "conduction_bottom_at": "near k = (0, 0.06, 0.46)", "least_direct_gap_eV": 0.6, "least_direct_gap_at": "near k = (0.01, 0, 0.47)", "band_gap_with_spin_orbit_eV": 0.51, "gap_type_with_spin_orbit": "direct, or nearly so", "least_direct_gap_with_spin_orbit_eV": 0.51}, "measured": ["Measured on GeTe (R3m): optical gap 0.8 eV (crystalline, approximate absorption edge, probably Burstein-shifted above the true gap).", "Measured on GeTe (R3m): optical gap 0.5 eV.", "Measured on GeTe (amorphous): optical gap 0.7 eV (298 K, Tauc extrapolation, optical absorption)."], "structure": {"cell": {"a": 11.984, "b": 4.183, "c": 4.262}, "sites": [["Ge", "4c", 0.1356, 0.25, 0.2059], ["Te", "4c", 0.3737, 0.25, 0.2537]], "relaxed_in": "r²SCAN+rVV10", "starting_structure": "a calculated one from the Alexandria database"}, "ground_state": {"method": "r²SCAN+rVV10", "program": "dft", "energy_above_hull_meV_per_atom": 42, "band_gap_eV": 0.29, "band_gap_with_spin_orbit_eV": 0.24, "magnetic_order": "none"}, "notes_on_the_results": {"notes": ["At their nearest, the two edges' k-points lie 0.09 Å⁻¹ apart.", "The coupling changes the ground state's gap by at most a third, and on average narrows its direct gaps by under a third of the least one, so the bands are taken not to be inverted by it.", "The remaining notes are on the crystal's structure and ground state.", "The crystal lies 42 meV per atom above another structure of this formula, one from Alexandria in space group R-3m, whose strongest bonds, judged by their lengths, form layers."]}, "run_times": {"this_property": ["HSE06 single point with band energies, 14 runs (8 atoms): from 15 s (36 k-points, bands at 10 k-points) to 35 s (96 k-points, bands at 8 k-points) on 16 vCPUs (AMD EPYC), summing to 5.6 min.", "HSE06+SOC single point with band energies, 4 runs (8 atoms, 50 k-points): from 69 s (bands at 3 k-points) to 92 s (bands at 7 k-points) on 32 vCPUs (AMD EPYC), summing to 5.7 min.", "Together these used 4.5 vCPU-hours."]}}